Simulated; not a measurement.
{"formula": "Na2MnOsO6", "space_group": "I4/m", "property": "band gap", "method": {"name": "HSE06, without phonons or spin–orbit coupling", "program": "dft", "known_error": "In our tests HSE06 left no gap in two magnets that are measured to have one of about 1 eV or more."}, "notes": ["The calculation keeps the crystal's symmetry, so it could miss a gap that needs orbitals or charges to order, or atoms to pair.", "Spin–orbit coupling, which is left out, can open a gap in a partly filled 4d or 5d shell.", "An atomic sphere holds only a third to three quarters of a 4d or 5d ion's spin.", "The remaining notes are on the crystal's structure and ground state.", "r²SCAN+U can choose the wrong magnetic order, or give one to a crystal that really has none."], "caution": "Some of these results are doubtful; see the notes after them.", "values": {"band_gap_eV": 0.0, "sizes_of_the_largest_moments_within_atomic_spheres_μB": {"Mn": 3.24, "Os": 0.39}}, "structure": {"cell": {"a": 5.202, "c": 8.065}, "sites": [["Na", "4d", 0, 0.5, 0.25], ["Mn", "2a", 0, 0, 0], ["Os", "2b", 0, 0, 0.5], ["O", "4e", 0, 0, 0.2704], ["O", "8h", 0.1895, 0.3147, 0]], "relaxed_in": "r²SCAN+U (U = 1.7 eV on Mn)", "starting_structure": "a calculated one from the Open Quantum Materials Database"}, "ground_state": {"method": "r²SCAN+U", "program": "dft", "energy_above_hull_meV_per_atom": 52, "band_gap_eV": 0.0, "band_gap_with_spin_orbit_eV": 0.0, "magnetic_order": "ferromagnetic"}, "notes_on_the_results": {"notes": ["Those differ slightly, which adds to the error of any difference between the runs, and can by itself fail a check.", "Neither spin has a gap at the Fermi level in HSE06.", "HSE06's state is the lower of two that were found with the d or f orbitals filled differently, by 1 meV per atom.", "HSE06's run for the gap ends with other moments than the ground state's: the net moment per formula unit goes from 3.47 to 3.08 μB and some moments are opposed to the others.", "The remaining notes are on the crystal's structure and ground state.", "The crystal comes out as a metal with its U, which suits insulators: a U favours moments, and an order of charges or orbitals that would open a gap can be missed."]}, "run_times": {"this_property": ["HSE06 single point with band energies, 2 runs (10 atoms, 5×5×5 k-mesh, bands at 10 k-points, spin-polarised): 54 to 61 s each on 16 vCPUs (Intel Xeon).", "PBEsol+U single point, 2 runs (10 atoms, 3×3×3 k-mesh, spin-polarised): 6 s each on 4 vCPUs (Intel Xeon).", "PBEsol+U search for the lowest filling of the orbitals (10 atoms, 3×3×3 k-mesh, spin-polarised, light settings): 18 s on 4 vCPUs (Intel Xeon).", "PBEsol+U single point, 4 runs (10 atoms, 3×3×3 k-mesh, spin-polarised): 7 s each on 4 vCPUs (Intel Xeon), summing to 28 s.", "Together these used 35 vCPU-minutes."]}}